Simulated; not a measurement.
{"formula": "ScRhF6", "space_group": "R-3", "property": "band gap under pressure", "method": {"name": "r²SCAN, from cells of slightly less and more volume with the shape and atoms relaxed, at 0 K", "program": "dft", "known_error": "In our tests of r²SCAN on nine mostly stiff crystals without moments, the gap's dE/d ln V was on average 1.0 eV from the measured one and its dE/dP 7 meV per GPa, though a soft crystal's error per GPa can be many times that."}, "notes": ["The remaining notes are on the crystal's structure and ground state.", "In our tests on compounds of Rh, Ir, Pd, Pt or Au with oxygen or a halogen, the gap in r²SCAN was typically 30 to 50% narrower than HSE06's, which may itself be too wide."], "caution": "Some of these results are doubtful; see the notes after them.", "values": {"gap_slope_with_pressure_meV_per_GPa": 28.7, "gap_slope_with_log_volume_eV": -0.65, "least_direct_gap_slope_with_log_volume_eV": -1.23, "hydrostatic_bulk_modulus_GPa": 22.5}, "structure": {"cell": {"a": 5.125, "c": 13.944}, "sites": [["Sc", "3a", 0, 0, 0], ["Rh", "3b", 0, 0, 0.5], ["F", "18f", 0.0053, 0.3717, 0.2494]], "relaxed_in": "r²SCAN", "starting_structure": "a calculated one, made by putting other elements into a structure from the Materials Project or the Crystallography Open Database and relaxing it with the learned potential PET-OMat"}, "ground_state": {"method": "r²SCAN", "program": "dft", "energy_above_hull_meV_per_atom": 22, "band_gap_eV": 2.42, "magnetic_order": "none"}, "notes_on_the_results": {"notes": ["With 2% less and more volume (steps of 0.02 in ln V), and the shape and atoms relaxed, the pressure changes by +0.49 and −0.42 GPa, which is a bulk modulus of 22.5 GPa. Each 1% of volume changes a by 0.55% and c by −0.09%.", "The r²SCAN gap changes by +10 meV when squeezed and by −16 meV when stretched, so dE/d ln V is −0.65 eV and dE/dP is 28.7 meV per GPa. The two sides differ, so that slope is rough.", "The least direct gap changes by +24 meV when squeezed and by −25 meV when stretched, so its dE/d ln V is −1.23 eV and its dE/dP is 54.7 meV per GPa.", "A slope of under 1 eV in the volume is within the method's error, so even its sign is unsure."]}, "run_times": {"this_property": ["r²SCAN relaxation in a fixed cell, 5 runs (8 atoms, 432 k-points): from 6 s (1 step) to 13 s (4 steps) on 16 vCPUs (AMD EPYC), summing to 44 s.", "r²SCAN single point with band energies, 3 runs (8 atoms, 98 k-points): from 7 s (bands at 41 k-points) to 8 s (bands at 42 k-points) on 4 vCPUs (AMD EPYC), summing to 22 s.", "Together these used 13 vCPU-minutes."]}}